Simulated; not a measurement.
{"formula": "BaCr(AsO4)2", "space_group": "C2/m", "property": "dielectric response", "method": {"name": "r²SCAN+U (U = 1 eV on Cr) finite displacements for the vibrations and the Born charges, by forces and Berry phases, and HSE06 perturbation theory for the electronic permittivity, at 0 K, in its magnetic order and averaged over that order's domains", "program": "dft", "known_error": "In our tests of this method on magnetic insulators in which HSE06 gave a value, most of them with a U, the electronic permittivity was typically 5% from the measured one (12 crystals, whose mean errors reached 10%), and the static one typically 7% (15, many measured at room temperature, whose mean errors reached 21%)."}, "notes": ["Perturbation theory here doesn't take r²SCAN with spin, so the electronic permittivity is HSE06's, on the same structure.", "The indices and the reflectance, at normal incidence, hold well below the gap and above the vibrations, and the polarisability is by Clausius and Mossotti's relation. A single permittivity is a mean over directions, and the single index and the reflectance follow from the mean electronic permittivity. The principal indices are listed lowest first, and the birefringence is their spread.", "Tensors have x along a and y in the plane of a and b, and a Born tensor is that of the atom at its site's listed position, with a row for each direction of the field. An element's sites are numbered in the structure's order.", "The listed frequencies are harmonic, at Γ and transverse, with each degenerate set given once. Stability away from Γ wasn't calculated.", "The remaining notes are on the crystal's structure and ground state.", "r²SCAN+U can choose the wrong magnetic order, or give one to a crystal that really has none."], "caution": "Some of these results are doubtful; see the notes after them.", "values": {"static_permittivity": 13.4, "electronic_permittivity": 3.72, "ionic_permittivity": 9.65, "refractive_index": 1.93, "principal_refractive_indices": [1.827, 1.91, 2.045], "birefringence": 0.218, "reflectance_below_the_gap": 0.101, "electronic_polarisability_Å3_per_formula_unit": 19.3, "static_permittivity_tensor": [[13.2, 0, 0.76], [0, 19.1, 0], [0.76, 0, 7.84]], "electronic_permittivity_tensor": [[4.17, 0, 0.09], [0, 3.65, 0], [0.09, 0, 3.35]], "born_charges_e": [{"site": "Ba", "mean": 2.82, "tensor": [[2.46, 0, 0.12], [0, 2.41, 0], [-0.52, 0, 3.6]]}, {"site": "Cr", "mean": 5.1, "tensor": [[6.63, 0, -1.7], [0, 5.23, 0], [0.96, 0, 3.44]]}, {"site": "As", "mean": 4.24, "tensor": [[4.66, 0, 1.5], [0, 4.67, 0], [-0.36, 0, 3.38]]}, {"site": "O1", "mean": -2.25, "tensor": [[-4.26, 0, -1.47], [0, -1.21, 0], [-0.86, 0, -1.27]]}, {"site": "O2", "mean": -1.79, "tensor": [[-1.73, 0, 0.07], [0, -1.51, 0], [0.51, 0, -2.13]]}, {"site": "O3", "mean": -2.08, "tensor": [[-1.61, -0.99, 0.34], [-0.83, -2.88, 0.89], [0.25, 0.6, -1.75]]}], "infrared_active_frequencies_cm-1": [65, 77, 136, 144, 213, 250, 286, 306, 332, 354, 358, 454, 481, 553, 737, 751, 831, 871], "permittivity_that_each_adds": [2.78, 0.37, 0.94, 0.47, 0.38, 0.01, 0.94, 1.43, 0.26, 0.26, 0.0, 0.04, 0.41, 0.24, 0.53, 0.41, 0.17, 0.02], "other_optical_frequencies_cm-1": [108, 140, 153, 194, 210, 310, 368, 386, 419, 423, 534, 721, 771, 874, 908], "highest_polar_longitudinal_frequency_cm-1": 920}, "structure": {"cell": {"a": 8.072, "b": 5.394, "c": 7.823, "beta": 95.4}, "sites": [["Ba", "2a", 0, 0, 0], ["Cr", "2c", 0, 0, 0.5], ["As", "4i", 0.3756, 0, 0.6987], ["O", "4i", 0.229, 0, 0.5268], ["O", "4i", 0.3147, 0, 0.8955], ["O", "8j", 0.0041, 0.2442, 0.3183]], "relaxed_in": "r²SCAN+U (U = 1 eV on Cr)", "starting_structure": "a calculated one, made by putting other elements into a structure from the Materials Project or the Crystallography Open Database and relaxing it with the learned potential PET-OMat"}, "ground_state": {"method": "r²SCAN+U", "program": "dft", "energy_above_hull_meV_per_atom": 28, "magnetic_order": "antiferromagnetic"}, "notes_on_the_results": {"notes": ["Of the 9.65 that the ions add to the mean permittivity, 2.78 comes from the vibration at 65 cm⁻¹ (kinetic energy 64% Ba, 23% O and 10% As), 1.43 from that at 306 cm⁻¹ (66% O and 27% Cr) and 0.94 from that at 286 cm⁻¹ (59% Cr, 21% O and 20% As). The polar vibrations' mean frequency, weighted by what each adds and taken over inverse squares, is 107 cm⁻¹.", "The lowest optical vibration's kinetic energy is 64% Ba, 23% O and 10% As, and the highest one's 80% O and 20% As.", "Where the gap without exact exchange is narrow or closed, as it is here, HSE06's electronic permittivity can be far off.", "The structure's symmetry forbids piezoelectricity.", "For comparison, the crystal was relaxed again and calculated wholly in PBEsol, with a U of 2.8 eV on Cr. Its volume there is 1.0% smaller. Its gap on the k-mesh is then 0.65 eV. That gives a mean electronic permittivity of 4.69 and a static one of 17.1, with the lowest vibration at 50 cm⁻¹. That relaxation, and any run in PBEsol with phonons or Berry phases, count in this record's times, but not in its values.", "The remaining notes are on the crystal's structure and ground state.", "In our tests on oxides of tetravalent or pentavalent Cr, so narrow a gap in r²SCAN with a U was typically a quarter of HSE06's. So it may be several times too narrow, though the only one that we could set against measurement was too wide."]}, "run_times": {"this_property": ["r²SCAN+U finite-difference Γ-point phonons with their ground state (24 atoms, 112 k-points, spin-polarised): 27 min on 16 vCPUs (AMD EPYC).", "r²SCAN+U single point with Berry-phase polarisation, 37 runs (24 atoms, 160 k-points, spin-polarised): 42 s to 2.5 min each on 16 vCPUs, summing to 56 min.", "HSE06 single point (24 atoms, 36 k-points, spin-polarised): 18 min on 16 vCPUs (AMD EPYC).", "HSE06 DFPT permittivity and Born charges with their ground state (24 atoms, 36 k-points, further k-points of its own for the field's response, spin-polarised): 11 min on 32 vCPUs (AMD EPYC).", "PBEsol+U single point, 4 runs (24 atoms, spin-polarised): from 10 s (45 k-points) to 24 s (128 k-points) on 16 vCPUs (AMD EPYC), summing to 67 s.", "PBEsol+U single point, 2 runs (24 atoms, 16 k-points, spin-polarised, light settings): 12 to 14 s each on 4 vCPUs (AMD EPYC).", "PBEsol+U search for the lowest filling of the orbitals, 2 runs (24 atoms, 12 k-points, spin-polarised, light settings): 11 to 75 s each on 4 vCPUs (AMD EPYC).", "PBEsol+U relaxation (24 atoms, 54 k-points, spin-polarised, 7 steps): 22 s on 16 vCPUs (AMD EPYC).", "PBEsol+U single point with band energies, 3 runs (24 atoms, 112 k-points, spin-polarised): from 24 s (bands at 15 k-points) to 41 s (bands at 214 k-points) on 16 vCPUs, summing to 92 s.", "PBEsol+U DFPT Γ-point phonons, permittivity and Born charges with their ground state (24 atoms, 112 k-points, further k-points of its own for the field's response, spin-polarised): 5.6 min on 16 vCPUs (AMD EPYC).", "PBEsol+U DFPT Γ-point phonons with their ground state (24 atoms, 504 k-points, spin-polarised): 24 min on 16 vCPUs (AMD EPYC).", "Together these used 41 vCPU-hours."]}}